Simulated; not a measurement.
{"formula": "CrB2", "space_group": "P6/mmm", "property": "the elastic constants, and the bulk, shear and Young's moduli, in HSE06", "method": {"name": "small strains in HSE06, starting from the crystal as relaxed in HSE06", "program": "dft", "run_in": "HSE06", "by_quantity": ["bulk modulus: HSE06, Hill's mean"], "in_general": "The crystal is relaxed in HSE06, with D3 dispersion if its ground state is in HSE06+D3 or has layers, chains or molecules, and strained slightly along each independent direction, in its magnetic order. Each cell's atoms are relaxed on a coarse k-mesh, and r²SCAN's change of stress on a fine one corrects for that, except in magnetic, correlated or nearly gapless insulators. The moduli are Hill's means at 0 K. The DFT code relaxes the crystal and each strained cell's atoms, and gives the stresses. Our own scripts combine them and fit the constants."}, "caution": "Some of these results are doubtful; see the notes after them.", "values": {"bulk_modulus_in_HSE06_in_GPa": 240, "shear_modulus_in_HSE06_in_GPa": 211, "Young's_modulus_in_HSE06_in_GPa": 490}, "structure": {"cell": {"a": 2.982, "c": 3.089}, "sites": [["Cr", "1a", 0, 0, 0], ["B", "2d", "1/3", "2/3", 0.5]], "relaxed_in": "HSE06", "starting_structure": "a measured one from the Crystallography Open Database"}, "notes_on_the_results": {"notes": ["The DFT code strained the relaxed crystal in HSE06. Its largest moment is 2.35 μB. Its stresses are corrected for a coarse k-mesh by runs of r²SCAN. r²SCAN has next to no gap there, so that correction is rough. HSE06 is poor for d metals. In a magnetic alloy or element, HSE06 has several states of the d orbitals, and one of lower symmetry may lie below this one. In our tests in HSE06 one did in four of eight such metals, by 0.04 to 0.21 eV per atom.", "Elastic constants in GPa (atoms relaxed under strains of about 2%, x along a and y in the plane of a and b): C₁₁ = 651, C₁₂ = 109, C₁₃ = 77.9, C₃₃ = 394, C₄₄ = 169.", "A polycrystal, by Hill's mean: bulk modulus 240 GPa, shear modulus 211 GPa, Young's modulus 490 GPa, Poisson's ratio 0.16.", "With 1,584 k-points on the coarse mesh in place of 1,210, the bulk and shear moduli are 240 and 211 GPa, and single strains' stiffnesses move by up to 2%.", "Held at the hybrid's lattice and not its own, and with its atoms relaxed, r²SCAN gives a bulk modulus of 235 GPa and a shear modulus of 188 GPa."], "on_the_method": {"caveats": ["The DFT code strained the relaxed crystal in HSE06. Its largest moment is 2.35 μB. Its stresses are corrected for a coarse k-mesh by runs of r²SCAN.", "With 1,584 k-points on the coarse mesh in place of 1,210, the bulk and shear moduli are 240 and 211 GPa, and single strains' stiffnesses move by up to 2%.", "r²SCAN has next to no gap there, so that correction is rough. HSE06 is poor for d metals. In a magnetic alloy or element, HSE06 has several states of the d orbitals, and one of lower symmetry may lie below this one. In our tests in HSE06 one did in four of eight such metals, by 0.04 to 0.21 eV per atom."]}}, "run_times": {"this_calculation": ["r²SCAN relaxation in a fixed cell for the elastic constants, 5 runs (3 atoms, 15,000 k-points, spin-polarised): from 6 s (1 step) to 71 s (4 steps) on 16 vCPUs, summing to 2.3 min.", "HSE06 relaxation in a fixed cell for the elastic constants, 5 runs (3 atoms, 1,210 k-points, spin-polarised): from 35 s (1 step) to 3.4 min (3 steps) on 16 vCPUs (AMD EPYC), summing to 6.4 min.", "r²SCAN single point for the elastic constants, 12 runs (3 atoms, spin-polarised): from 3 s (1,210 k-points) to 16 s (15,000 k-points) on 4 vCPUs (AMD EPYC), summing to 99 s.", "r²SCAN single point for the elastic constants, 2 runs (3 atoms, 15,000 k-points, spin-polarised): 19 to 26 s each on 16 vCPUs (AMD EPYC).", "HSE06 single point for the elastic constants, 4 runs (3 atoms, 1,584 k-points, spin-polarised): 48 s to 2.7 min each on 16 vCPUs, summing to 7.0 min.", "Together these used 4.5 vCPU-hours."]}}